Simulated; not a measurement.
{"formula": "HoN", "space_group": "Fm-3m", "property": "relaxed structure and ground state", "method": {"name": "BLYP", "program": "our DFT code", "in_general": "The crystal is relaxed with density functional theory in our DFT code, a plane-wave PAW code, using BLYP, a GGA functional, with spin. DFT starts from a learned potential's guess (PET-MAD or PET-OMat) where that lies near the starting structure, and from the starting structure too where the guess goes far. A few collinear magnetic orders are tried wherever a moment survives, and the relaxation keeps the starting symmetry unless such an order lowers it. All this is at 0 K, for perfectly ordered crystals, without zero-point energy, spin–orbit coupling, a Hubbard U or long-range dispersion forces.", "caveats": ["Holding 4f in the core can leave false steps in formation energy against La and Lu, which keep it in the valence. We haven't measured them in BLYP. A frozen 4f shell overstates the lanthanides' contraction. In our r²SCAN tests against measured cells, insulators' volumes were typically 2% too large with Pr or Nd and 1 to 2% too small with Dy to Tm, against 0.5% too large with Y, La or Lu.", "Our PAW files hold the 4f electrons of Ho in the core, as those of a trivalent ion, so its 4f moments and levels are left out unless a method treats that shell by name."]}, "notes": ["Ho is calculated as trivalent, with its 4f electrons held in the core, so their moment and levels are left out. Its PAW file is pslibrary's, regenerated by Quantum ESPRESSO 7.5's atomic code with an added f projector that was set by agreement with VASP.", "Holding 4f in the core can leave false steps in formation energy against La and Lu, which keep it in the valence. We haven't measured them in BLYP. A frozen 4f shell overstates the lanthanides' contraction. In our r²SCAN tests against measured cells, insulators' volumes were typically 2% too large with Pr or Nd and 1 to 2% too small with Dy to Tm, against 0.5% too large with Y, La or Lu."], "values": {"volume_Å3_per_atom": 14.96, "density_g_per_cm3": 9.93, "formation_energy_eV_per_atom": -1.725, "band_gap_eV": 0.27, "least_direct_gap_eV": 0.67, "magnetic_order_without_4f_moments": "none"}, "structure": {"cell": {"a": 4.929}, "sites": [["Ho", "4a", 0, 0, 0], ["N", "4b", 0.5, 0.5, 0.5]], "relaxed_in": "BLYP", "starting_structure": "a measured one from the Crystallography Open Database", "before_relaxation": {"space_group": "Fm-3m", "cell": {"a": 4.87}, "sites": [["Ho", "4a", 0, 0, 0], ["N", "4b", 0.5, 0.5, 0.5]]}}, "measured": ["Measured at an unlisted temperature: a = 4.870 Å (Child et al., Physical Review 131, 922, 1963; COD 1537714). The relaxed volume is 3.7% larger."], "notes_on_the_results": {"notes": ["Relaxed HoN: space group Fm-3m, 2 atoms in the primitive cell, 14.96 Å³ per atom, 9.93 g/cm³", "Neighbours: Ho has 6 N at 2.46 Å and 12 Ho at 3.48 Å [HoN₆ octahedron]. N has 6 Ho at 2.46 Å.", "Formation energy: −1.725 eV per atom, from hcp Ho (space group P6_3/mmc) and N₂ molecules.", "Magnetism: no moments survive from a start with parallel spins. Ho's 4f moment is left out, since its 4f electrons are held in the core.", "Band gap (BLYP): 0.27 eV, indirect, from Γ to X. The least direct gap is 0.67 eV, at X."]}, "run_times": {"this_calculation": ["Our DFT code, BLYP single point, 5 runs (2 atoms): from 1 s (7×7×7 k-mesh, spin-polarised) to 1 s (7×7×7 k-mesh, light settings) on 4 vCPUs (AMD EPYC), summing to 5 s.", "Our DFT code, BLYP relaxation (2 atoms, 9×9×9 k-mesh, 7 steps): 2 s on 4 vCPUs (AMD EPYC).", "Our DFT code, BLYP single point with band energies, 2 runs (2 atoms, 9×9×9 k-mesh): 1 s (bands at 133 k-points) and 1 s (bands at 13 k-points) on 4 vCPUs (AMD EPYC).", "Together these used 36 vCPU-seconds."]}}